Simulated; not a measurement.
{"formula": "MnSc2HfS6", "space_group": "R3", "property": "lattice thermal conductivity", "of": {"temperature_K": 600}, "method": {"name": "the phonons' Boltzmann equation with three-phonon, four-phonon and isotope scattering but none by spins, and wave-like tunnelling between branches, on forces from r²SCAN", "program": "The DFT code, phono3py 4.13 and FourPhonon 1.3, with our own scripts for the force constants", "known_error": "In our test of r²SCAN near 300 K on 7 crystals with such strongly damped phonons, it was typically a factor of 1.4 from the measured value, and mostly too low. None of those was a metal or a magnet, or held hydrogen."}, "notes": ["The crystal is taken as perfectly ordered, and any mixing of its elements on one kind of site, as in a solid solution, would usually lower the conductivity, and greatly if their masses differ widely.", "The conductivity is a mean over directions, for the perfect lattice as it is at 0 K, whether or not that survives to this temperature.", "The force constants were fitted to the forces in 70 randomly displaced supercells, with Born charges found by perturbation theory with PBEsol+U, on the crystal as relaxed in that, with a U of 3.9 eV on Mn.", "The forces are those of the antiferromagnetic state that was calculated, at 0 K. Heat that the spins carry is left out, and so is their scattering of phonons. That scattering would lower the lattice's part, above all where the spins are disordered. In our test at 300 K, MnF₂, MnO and MnTe, and NiO and Fe₂O₃ with a U, came out at 0.7 to 1.4 times their measured conductivities, but Cr₂O₃ at 3.4 times.", "The strongest bonds set the cubic forces' share, which says little of a loosely held atom.", "The carriers' medians are weighted by the heat that each mode carries, and that of the free path needn't be the product of the other two. These medians follow whichever modes still carry the heat, so more scattering can raise them.", "Branches are counted from the lowest at each wavevector.", "The phonons' mesh has 1,089 wavevectors, and a listed mode's share of the heat is that of all its equivalent wavevectors together. The modes nearest Γ also stand for the longer waves that the mesh misses, so their shares, and those of the lowest frequencies, depend on the mesh.", "Tunnelling between branches is in the conductivity, and is left out of the shares of the heat and of the medians.", "An element's sites are numbered in the order in which the structure lists them.", "The heat capacity and the diffusivity too are the vibrations' alone.", "Wavevectors q are in the reciprocal axes of the conventional cell.", "The values leave out spin–orbit coupling.", "The remaining notes are on the crystal's structure and ground state.", "r²SCAN can choose the wrong magnetic order, or give one to a crystal that really has none."], "caution": "Some of these results are doubtful; see the notes after them.", "structure": {"cell": {"a": 6.414, "c": 17.565}, "sites": [["Mn", "3a", 0, 0, 0], ["Sc", "3a", 0, 0, 0.1947], ["Sc", "3a", 0, 0, 0.6974], ["Hf", "3a", 0, 0, 0.5062], ["S", "9b", -0.0024, 0.3073, 0.6007], ["S", "9b", 0.0095, 0.6916, 0.1005]], "relaxed_in": "r²SCAN", "starting_structure": "a calculated one from the Alexandria database"}, "values": {"conductivity_W_per_m_K": 1.4, "conductivity_by_axis_W_per_m_K": {"a": 1.4, "b": 1.4, "c": 1.6}, "isotopically_pure_conductivity_W_per_m_K": 1.4, "conductivity_in_100_nm_grains_W_per_m_K": 1.2, "conductivity_by_axis_within_one_100_nm_grain_W_per_m_K": {"a": 1.1, "b": 1.1, "c": 1.3}, "frequency_below_which_heat_is_carried_in_100_nm_grains_cm-1": {"50%": 51, "90%": 197}, "percent_of_heat_by_the_lowest_three_branches_in_100_nm_grains": 75, "lattice_thermal_diffusivity_mm2_per_s": 0.74, "isochoric_heat_capacity_MJ_per_m3_K": 1.94, "heat_carriers": {"median_free_path_nm": 17, "median_speed_km_per_s": 2.6, "median_lifetime_ps": 5.7, "percent_of_heat_capacity_that_carries_half_the_heat": 0.46}, "frequency_below_which_heat_is_carried_cm-1": {"50%": 44, "90%": 166}, "percent_of_heat_by_frequency_cm-1": {"0 to 25": 19, "25 to 50": 39, "50 to 75": 20, "75 to 100": 3, "100 to 125": 3, "125 to 150": 3, "150 to 175": 3, "175 to 200": 2, "200 to 225": 4, "over 225": 4}, "percent_of_heat_by_branch": {"1": 29, "2": 26, "3": 26, "4": 0, "5": 1, "6": 1, "7 to 30": 16}, "modes_that_carry_the_most_heat": [{"branch": 3, "at": "q = (1/11, 0, 0)", "equivalent_wavevectors": 6, "frequency_cm-1": 30, "speed_km_per_s": 5.4, "lifetime_ps": 16, "percent_of_heat": 8.0}, {"branch": 3, "at": "q = (0, 0, 1/3)", "equivalent_wavevectors": 2, "frequency_cm-1": 35, "speed_km_per_s": 5.4, "lifetime_ps": 19, "percent_of_heat": 4.2}, {"branch": 1, "at": "q = (1/11, 0, 1/3)", "equivalent_wavevectors": 6, "frequency_cm-1": 23, "speed_km_per_s": 2.7, "lifetime_ps": 32, "percent_of_heat": 4.1}, {"branch": 2, "at": "q = (0, 1/11, 1/3)", "equivalent_wavevectors": 6, "frequency_cm-1": 24, "speed_km_per_s": 2.8, "lifetime_ps": 31, "percent_of_heat": 4.1}, {"branch": 1, "at": "q = (1/11, 0, 0)", "equivalent_wavevectors": 6, "frequency_cm-1": 15, "speed_km_per_s": 2.8, "lifetime_ps": 26, "percent_of_heat": 3.5}, {"branch": 2, "at": "q = (1/11, 0, 0)", "equivalent_wavevectors": 6, "frequency_cm-1": 17, "speed_km_per_s": 3.0, "lifetime_ps": 21, "percent_of_heat": 3.1}, {"branch": 1, "at": "q = (0, 1/11, 1/3)", "equivalent_wavevectors": 6, "frequency_cm-1": 23, "speed_km_per_s": 2.7, "lifetime_ps": 20, "percent_of_heat": 2.6}, {"branch": 3, "at": "q = (1/11, 0, 1/3)", "equivalent_wavevectors": 6, "frequency_cm-1": 46, "speed_km_per_s": 5.1, "lifetime_ps": 5.7, "percent_of_heat": 2.5}], "heat_capacity_weighted_anharmonic_linewidth_percent_of_frequency": 6.0, "cubic_forces_at_classical_thermal_displacements_percent_of_harmonic": 27, "four_phonon_percent_of_heat_carrying_phonons_scattering": 11, "tunnelling_percent_of_conductivity": 27}, "ground_state": {"method": "r²SCAN", "program": "dft", "energy_above_hull_meV_per_atom": 57, "magnetic_order": "antiferromagnetic"}, "notes_on_the_results": {"notes": ["The conductivity would be 10% higher without four-phonon scattering, and unchanged in the relaxation-time approximation.", "Our own correction for the longest sound waves, which phono3py's mesh samples poorly, gives 11% of the conductivity.", "The grains' walls are taken to scatter every phonon. The conductivity in grains includes 0.39 W/(m K) of tunnelling, which was calculated again with the walls' scattering added to the modes' widths. The values by axis within one grain include tunnelling.", "Tunnelling isn't calculated again for the mean values without four-phonon scattering and with one isotope of each element, but is held at 0.39 W/(m K).", "By the fitted force constants, the lowest optical mode at Γ is 98 cm⁻¹, moving the atoms mostly along c, with 33% of its kinetic energy on Hf, 29% on Mn, 22% on Sc (19% on Sc1) and 16% on S; and the lowest mode of the waves that double the cell, at q = (1/2, 0, 1/2), is 62 cm⁻¹, moving the atoms mostly perpendicular to c, with 65% of its kinetic energy on Hf, 19% on S and 13% on Sc. A mode can be low because its atoms are heavy, so these shares needn't show which atom is held most loosely.", "At 600 K its phonons are strongly damped. Heat then also shifts their frequencies, which is left out, and can change the value by a third or more.", "A separate calculation of its harmonic spectrum, by frozen waves, found no imaginary mode at its own wavevectors.", "The remaining notes are on the crystal's structure and ground state.", "Without a U, the gap in r²SCAN of a compound with moments on an open d shell can be several times too narrow."]}, "run_times": {"this_property": ["Drawing of randomly displaced supercells: 2 s on 4 vCPUs (AMD EPYC).", "r²SCAN single point, 74 runs (spin-polarised): from 20 s (60 atoms, 6 k-points) to 96 s (100 atoms, 2×2×2 k-mesh) on 16 vCPUs (AMD EPYC), summing to 55 min.", "PBEsol+U single point (20 atoms, 32 k-points, spin-polarised): 16 s on 4 vCPUs (AMD EPYC).", "PBEsol+U single point (20 atoms, 108 k-points, spin-polarised): 13 s on 16 vCPUs (AMD EPYC).", "PBEsol+U relaxation (20 atoms, 32 k-points, spin-polarised, 6 steps): 18 s on 16 vCPUs (AMD EPYC).", "PBEsol+U single point with band energies, 3 runs (20 atoms, 108 k-points, spin-polarised): from 16 s (bands at 27 k-points) to 32 s (bands at 50 k-points) on 16 vCPUs (AMD EPYC), summing to 78 s.", "PBEsol+U DFPT permittivity and Born charges with their ground state (20 atoms, 49 k-points, further k-points of its own for the field's response, spin-polarised): 77 s on 16 vCPUs (AMD EPYC).", "phono3py and FourPhonon, phonon Boltzmann transport with three-phonon scattering and randomly sampled four-phonon processes, after a fit of force constants to given forces (10 atoms, 1,089 three-phonon q-points): 4.2 min on 16 vCPUs (AMD EPYC).", "Together these used 17 vCPU-hours."]}}